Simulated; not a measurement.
{"material": "amorphous SiO₂/largely crystalline HfO₂ with an oxide layer of 75% Ba and 25% La", "family": "dipole layers between amorphous silica and largely crystalline hafnia", "design": {"dopant": "Ba", "codopant": "La", "share": 25}, "added_cations_1e14_per_cm2": {"Ba": 5.44, "La": 1.81}, "method": "Learned potentials made this structure. NEP89 quenched the two films, and PET-MAD relaxed them, and then, with every mass set to 25 u, melted the middle of the stack at 5000 K, held it at 3200 K for 4.5 ps, cooled it to 1400 K in 9 ps and then to 100 K, and relaxed it. r²SCAN at 500 eV (PAW, Γ point, dipole correction) then relaxed it for up to 12 steps, towards 0.12 eV/Å. Atoms tagged 0 stayed where the potentials put them, and those tagged 2 moved as one body. The undoped stacks' and crystalline oxides' values were calculated beforehand in the DFT code, with the same PAW files. A threshold shift is the vacuum step of a blank, which is the same stack with a layer of HfO₂, less this stack's.", "check_against_measurements": "This method missed its check: for six elements, differences between mean shifts were 0.32 V off, where 0.25 was allowed and predicting no change gives 0.44. That supports a large change's direction, and not its size. The other quantities are unchecked. No measured shift was compared for Ba.", "limits": "There is no silicon channel, gate metal or fixed charge, and the layer was put at the interface by hand. The potentials have no explicit long-range electrostatics. PET-MAD's energies favour large dipoles more than r²SCAN's do, so it probably exaggerates differences between layers. The slab's free faces can set its gap. The melt's height is fixed by an assumed volume for each oxide, which the added thickness mostly repeats.", "note": "This is one small glass. Its step scatters from glass to glass by 0.6 to 1.2 V, depending on the layer, so only the mean of many is a prediction. A state's shares are as the DFT code divides it among the atoms, and another division would give other shares.", "zero_of_the_shifts": "The blank only adds HfO₂ to HfO₂, which should shift nothing, yet its vacuum step lies 0.26 ± 0.05 V from that of the stack with no layer, for an unknown cause. So the zero of these shifts is unsure by about that much, and those from the blank were mostly more negative than the measured ones.", "threshold_shift_of_all_cells_V": {"mean": -1.266, "standard_error": 0.076, "cells": 128, "mean_from_the_stack_with_no_layer": -1.001}, "r2SCAN": {"vacuum_step_hafnia_less_silica_eV": -0.878, "slab_gap_eV": 4.026, "highest_filled_state_shares": {"O": 0.96, "Si": 0.0, "Hf": 0.04, "La": 0.0, "Ba": 0.0}, "lowest_empty_state_shares": {"O": 0.4, "Si": 0.0, "Hf": 0.6, "La": 0.0, "Ba": 0.0}, "threshold_shift_V": -0.487, "largest_force_left_eV_per_angstrom": 0.087, "dopants": {"Ba": {"effective_coordination_number": 5.48, "oxygen_bond_angstrom": 2.719, "share_of_its_oxygens_on_Si": 0.48, "share_of_its_oxygens_on_Hf": 0.66}, "La": {"effective_coordination_number": 4.6, "oxygen_bond_angstrom": 2.354, "share_of_its_oxygens_on_Si": 0.78, "share_of_its_oxygens_on_Hf": 0.22}}, "Si_O_Si_bridges": 41, "oxygens_on_one_Si": 14, "O_O_bonds": 0}, "structure_from_the_learned_potentials": {"cell_angstrom": [10.5, 10.5, 30.0], "elements": "O O O O O Si Si O Si Si Si Si O O O O O O Si O O O Si O Si Si O Si Si O O O O O O Si O O O O Si O O O O Si Si Si O O O Si Si Si O O O O O O O Si O O O Si O O Si Si O O Hf O O O Hf Hf O O O O Hf O O Hf O O Hf O Hf O O O Hf O O O O O Hf Hf O O O O O O O Hf O O O O O O O Hf Hf Hf Hf O O O O O Hf O O Hf Hf O O Hf Hf O O Hf Hf O Hf Hf O O O O O La Ba O O Ba La Ba O Ba O Ba O Ba O", "tags": "00011101110100101100001110110011101000110001010010101100001001111000111112211211212111211122221112222112222221121112112221112222221211211211122111111111111111111", "positions_angstrom": [[0.65, 7.372, 8.76], [7.923, 1.244, 8.988], [8.606, 9.774, 5.975], [5.539, 2.23, 14.738], [2.911, 2.866, 9.801], [7.644, 6.868, 10.173], [7.054, 9.508, 6.418], [6.503, 7.666, 10.944], [8.057, 2.837, 9.335], [8.86, 7.957, 14.386], [3.577, 5.791, 7.35], [3.333, 10.241, 15.218], [9.646, 9.429, 8.283], [1.666, 3.479, 5.423], [8.995, 7.756, 10.261], [0.365, 2.667, 7.521], [0.874, 4.422, 10.137], [3.95, 6.21, 13.539], [6.63, 6.561, 7.153], [2.725, 1.775, 7.045], [2.504, 6.864, 6.751], [7.392, 6.573, 8.598], [4.371, 2.086, 13.629], [0.939, 1.955, 11.235], [6.956, 4.211, 11.494], [6.426, 0.661, 8.726], [5.639, 0.378, 10.089], [0.109, 3.414, 11.166], [10.016, 9.482, 6.715], [9.395, 3.806, 5.651], [9.275, 2.927, 10.376], [7.889, 5.442, 10.947], [4.742, 9.404, 12.206], [0.58, 0.2, 6.532], [7.585, 3.422, 12.721], [1.262, 1.297, 7.535], [8.175, 3.65, 7.964], [7.003, 2.709, 5.724], [6.722, 3.284, 10.162], [3.048, 5.094, 11.346], [0.353, 3.848, 6.375], [1.536, 0.612, 8.963], [5.041, 6.431, 7.442], [5.038, 1.563, 12.271], [3.737, 4.37, 6.605], [4.055, 4.917, 12.606], [5.783, 1.675, 6.034], [3.136, 2.977, 6.04], [10.463, 4.01, 12.612], [4.432, 2.27, 5.306], [3.202, 1.069, 14.193], [7.929, 3.869, 6.377], [2.478, 4.446, 9.967], [2.127, 1.468, 10.228], [6.676, 9.743, 7.991], [6.801, 7.912, 6.248], [5.627, 1.62, 7.668], [6.175, 0.134, 5.592], [8.138, 6.6, 13.795], [0.434, 5.36, 6.991], [0.163, 8.031, 6.298], [10.229, 8.501, 9.505], [0.434, 9.291, 10.698], [10.106, 8.521, 13.526], [2.328, 0.06, 16.457], [0.928, 6.899, 7.204], [2.892, 5.455, 8.782], [7.207, 5.324, 6.266], [4.669, 0.247, 11.375], [5.361, 1.522, 16.198], [3.678, 3.543, 13.412], [5.561, 4.905, 12.004], [10.306, 7.103, 17.563], [1.517, 0.154, 22.681], [10.261, 8.259, 24.691], [7.822, 3.909, 19.876], [7.227, 4.85, 17.987], [3.264, 1.571, 23.164], [9.109, 5.729, 18.467], [9.031, 8.383, 18.754], [6.766, 0.201, 24.635], [10.278, 6.986, 21.017], [10.262, 6.819, 23.167], [5.448, 4.216, 18.846], [6.763, 1.257, 16.913], [8.417, 2.024, 20.325], [5.013, 7.934, 22.877], [0.138, 4.08, 20.53], [1.554, 8.363, 20.746], [6.525, 1.513, 21.002], [5.014, 9.407, 24.266], [8.525, 5.405, 22.681], [3.264, 0.201, 24.637], [8.51, 7.931, 22.879], [2.969, 9.878, 18.297], [2.896, 6.948, 21.079], [1.184, 5.967, 16.836], [6.76, 8.26, 24.694], [5.013, 2.685, 22.874], [6.765, 5.45, 24.636], [5.014, 4.156, 24.264], [10.148, 10.368, 18.812], [8.302, 0.135, 19.634], [10.266, 5.45, 24.641], [3.264, 5.452, 24.639], [3.264, 8.261, 24.691], [8.525, 0.154, 22.681], [1.516, 5.404, 22.682], [10.266, 0.199, 24.639], [9.14, 5.341, 20.523], [3.219, 9.543, 20.384], [8.514, 2.682, 22.879], [3.372, 1.99, 20.918], [10.338, 9.473, 20.758], [2.455, 3.462, 18.873], [1.513, 7.932, 22.88], [7.808, 3.775, 16.48], [1.412, 2.534, 20.384], [3.262, 6.822, 23.166], [6.761, 6.821, 23.167], [1.514, 9.406, 24.266], [4.088, 8.395, 17.847], [9.447, 10.466, 16.946], [1.197, 8.604, 18.601], [5.018, 0.158, 22.68], [10.266, 3.01, 24.688], [8.514, 9.405, 24.266], [6.762, 3.011, 24.69], [1.517, 2.682, 22.877], [1.516, 4.156, 24.266], [8.432, 8.652, 20.642], [3.266, 3.01, 24.69], [6.313, 6.408, 17.333], [4.242, 2.72, 19.043], [6.763, 1.572, 23.165], [7.49, 6.78, 20.827], [9.289, 7.571, 15.945], [8.517, 4.156, 24.265], [5.113, 10.488, 20.643], [6.367, 9.074, 20.355], [8.698, 1.824, 16.713], [10.265, 1.569, 23.164], [5.015, 5.407, 22.68], [1.426, 0.926, 18.986], [9.86, 2.438, 15.278], [3.19, 8.786, 14.616], [4.841, 10.488, 15.867], [8.91, 4.392, 14.256], [9.176, 10.482, 12.145], [3.104, 0.43, 10.954], [10.221, 1.583, 21.082], [1.939, 8.07, 12.425], [5.977, 7.672, 13.077], [3.558, 6.557, 16.215], [4.586, 0.662, 18.811], [6.952, 8.984, 17.134], [4.263, 2.434, 16.972], [5.025, 6.718, 19.875], [9.488, 2.118, 18.51], [1.622, 2.711, 16.481], [7.616, 9.038, 14.327]]}, "structure_after_r2SCAN": {"cell_angstrom": [10.5, 10.5, 30.0], "elements": "O O O O O Si Si O Si Si Si Si O O O O O O Si O O O Si O Si Si O Si Si O O O O O O Si O O O O Si O O O O Si Si Si O O O Si Si Si O O O O O O O Si O O O Si O O Si Si O O Hf O O O Hf Hf O O O O Hf O O Hf O O Hf O Hf O O O Hf O O O O O Hf Hf O O O O O O O Hf O O O O O O O Hf Hf Hf Hf O O O O O Hf O O Hf Hf O O Hf Hf O O Hf Hf O Hf Hf O O O O O La Ba O O Ba La Ba O Ba O Ba O Ba O", "tags": "00011101110100101100001110110011101000110001010010101100001001111000111112211211212111211122221112222112222221121112112221112222221211211211122111111111111111111", "positions_angstrom": [[0.65, 7.372, 8.76], [7.923, 1.244, 8.988], [8.606, 9.774, 5.975], [5.599, 2.373, 14.718], [2.905, 2.883, 9.808], [7.653, 6.908, 10.163], [7.054, 9.508, 6.418], [6.514, 7.724, 10.918], [8.048, 2.839, 9.334], [8.961, 8.091, 14.399], [3.577, 5.791, 7.35], [3.383, 10.431, 15.264], [9.646, 9.429, 8.283], [1.666, 3.479, 5.423], [9.008, 7.779, 10.26], [0.365, 2.667, 7.521], [0.858, 4.424, 10.118], [3.996, 6.376, 13.467], [6.63, 6.561, 7.153], [2.725, 1.775, 7.045], [2.504, 6.864, 6.751], [7.392, 6.573, 8.598], [4.406, 2.244, 13.634], [0.927, 1.962, 11.225], [6.935, 4.27, 11.465], [6.426, 0.661, 8.726], [5.627, 0.43, 10.088], [0.098, 3.422, 11.151], [10.016, 9.482, 6.715], [9.395, 3.806, 5.651], [9.264, 2.935, 10.37], [7.894, 5.489, 10.946], [4.819, 9.553, 12.27], [0.58, 0.2, 6.532], [7.53, 3.501, 12.717], [1.262, 1.297, 7.535], [8.175, 3.65, 7.964], [7.003, 2.709, 5.724], [6.72, 3.322, 10.146], [3.006, 5.142, 11.349], [0.353, 3.848, 6.375], [1.536, 0.612, 8.963], [5.041, 6.431, 7.442], [5.001, 1.729, 12.233], [3.737, 4.37, 6.605], [4.061, 5.046, 12.575], [5.783, 1.675, 6.034], [3.136, 2.977, 6.04], [10.438, 4.006, 12.599], [4.432, 2.27, 5.306], [3.245, 1.231, 14.209], [7.929, 3.869, 6.377], [2.463, 4.465, 9.975], [2.122, 1.483, 10.224], [6.676, 9.743, 7.991], [6.801, 7.912, 6.248], [5.627, 1.62, 7.668], [6.175, 0.134, 5.592], [8.242, 6.72, 13.836], [0.434, 5.36, 6.991], [0.163, 8.031, 6.298], [10.246, 8.512, 9.508], [0.463, 9.314, 10.679], [10.233, 8.607, 13.556], [2.374, 0.28, 16.489], [0.928, 6.899, 7.204], [2.892, 5.455, 8.782], [7.207, 5.324, 6.266], [4.682, 0.363, 11.395], [5.431, 1.719, 16.207], [3.716, 3.709, 13.456], [5.537, 4.984, 11.915], [10.35, 7.328, 17.6], [1.562, 0.307, 22.694], [10.307, 8.412, 24.705], [7.84, 4.107, 19.874], [7.252, 5.065, 17.98], [3.31, 1.724, 23.178], [9.135, 5.934, 18.472], [9.06, 8.584, 18.81], [6.811, 0.354, 24.649], [10.339, 7.139, 21.035], [10.308, 6.972, 23.181], [5.472, 4.453, 18.863], [6.836, 1.435, 16.911], [8.482, 2.255, 20.386], [5.058, 8.087, 22.891], [0.093, 4.216, 20.567], [1.598, 8.531, 20.781], [6.574, 1.71, 21.022], [5.059, 9.56, 24.28], [8.57, 5.558, 22.695], [3.309, 0.355, 24.651], [8.556, 8.084, 22.893], [2.998, 10.08, 18.333], [2.93, 7.102, 21.086], [1.235, 6.201, 16.886], [6.805, 8.413, 24.707], [5.059, 2.838, 22.888], [6.81, 5.603, 24.65], [5.059, 4.31, 24.278], [10.194, 10.576, 18.882], [8.364, 0.356, 19.708], [10.312, 5.604, 24.655], [3.309, 5.605, 24.652], [3.31, 8.414, 24.705], [8.57, 0.307, 22.695], [1.561, 5.557, 22.696], [10.311, 0.352, 24.652], [9.153, 5.543, 20.523], [3.276, 9.712, 20.407], [8.56, 2.836, 22.892], [3.423, 2.175, 20.936], [10.381, 9.638, 20.805], [2.496, 3.659, 18.902], [1.558, 8.085, 22.894], [7.827, 3.953, 16.5], [1.456, 2.723, 20.413], [3.308, 6.975, 23.18], [6.807, 6.974, 23.181], [1.56, 9.56, 24.28], [4.109, 8.599, 17.852], [9.488, 10.662, 17.005], [1.231, 8.811, 18.635], [5.064, 0.311, 22.694], [10.311, 3.163, 24.702], [8.56, 9.559, 24.28], [6.808, 3.164, 24.704], [1.562, 2.835, 22.891], [1.562, 4.309, 24.28], [8.453, 8.868, 20.69], [3.312, 3.163, 24.704], [6.343, 6.608, 17.288], [4.29, 2.938, 19.062], [6.808, 1.726, 23.179], [7.511, 6.978, 20.86], [9.328, 7.792, 15.984], [8.563, 4.309, 24.279], [5.149, 10.701, 20.652], [6.408, 9.298, 20.343], [8.768, 2.019, 16.78], [10.311, 1.722, 23.178], [5.06, 5.56, 22.694], [1.485, 1.117, 19.028], [9.944, 2.658, 15.368], [3.241, 8.97, 14.676], [4.887, 10.687, 15.908], [8.879, 4.468, 14.229], [9.261, 10.525, 12.17], [3.103, 0.455, 10.973], [10.292, 1.729, 21.1], [2.098, 8.287, 12.421], [6.072, 7.786, 13.07], [3.615, 6.776, 16.21], [4.611, 0.874, 18.825], [7.025, 9.184, 17.155], [4.366, 2.666, 16.983], [5.052, 6.962, 19.881], [9.549, 2.31, 18.566], [1.709, 2.958, 16.48], [7.724, 9.174, 14.246]]}, "run_times": ["melt and quench of 2 cells with the learned potential PET-MAD, 64 runs (161 atoms): 2,527 to 5,559 s each on 4 vCPUs (AMD EPYC, Intel Xeon).", "r²SCAN relaxation, 128 runs (161 atoms): 138 to 1,475 s each on 16 vCPUs (AMD EPYC, Intel Xeon).", "HSE06 single point, 4 runs (161 atoms): 414 to 770 s each on 16 vCPUs (AMD EPYC, Intel Xeon)."]}